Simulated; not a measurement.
{"formula": "SnO2", "crystal": "SnO2", "space_group": "P4_2/mnm", "property": "how much a point defect lowers the lattice thermal conductivity", "of": {"defect": "B on Sn's site", "site": "2a (0, 0, 0)", "charge": -1, "unpaired_electrons": 0, "guest's_distance_from_that_site_in_r²SCAN_Å": 1.15, "masses_amu": {"B": 10.8, "Sn": 118.7}, "1e20_per_cm3_as_percent_of_the_atoms": 0.12}, "series": ["Defects on Sn's site in SnO2, at a charge of −1, as scatterers of heat", "B on Sn's site in SnO2, at each charge, as a scatterer of heat", "B on Sn's site in different crystals, at a charge of −1, as a scatterer of heat"], "method": {"programs": "VASP 6.6.1 for the forces, phono3py 4.13 for three-phonon scattering and the Boltzmann equation, FourPhonon 1.3 for four-phonon scattering, and our own scripts for the sum over the three lowest branches, isotope scattering (by Tamura's formula), relaxations, force constants and T-matrix", "steps": ["The defect's spin and starting structure were taken from a separate search of ours in VASP, among several structures. By that search's energies in r²SCAN, set against HSE06's band edges, this is its stable charge for Fermi levels from 1.58 to 2.85 eV above the valence-band top, in a gap of 2.85 eV.", "It was relaxed in r²SCAN in supercells of 72 and 192 sites, and from r²SCAN's structure in HSE06 and in PBEsol in 72, each at that method's own lattice constants, in a uniform background charge. Its distances and stretching constants are given for the large supercell in r²SCAN, and for the small one in the other two.", "In each of those, force constants were calculated for the guest and its first neighbours, and for any far-moved or spin-bearing atoms and their neighbours, by moves of ±0.02 Å, with symmetry used for equivalent atoms. In r²SCAN's small supercell that was done for the nearest 17 atoms, out to about the second neighbours, and every method takes the outer ones' part from there. HSE06 and PBEsol take the change from the small supercell to the large one from r²SCAN. Further out, to about 9 Å, the change in the force constants comes from the defect's strain and the pure crystal's third-order constants.", "Each phonon's rate of scattering is the T-matrix's, which holds to all orders for one defect in an endless crystal (after Mingo and others, 2010). It's averaged over the defect's orientations, multiplied by the concentration, and added to the phonon's other rates. A rate that is given for a frequency is a weighted mean over the phonons within about 12% of it, each scaled to it as the fourth power (or within about 20% and as the square, for the pure crystal's). So near a sharp resonance it can be far from the rate at that very frequency. Mass and bonds interfere, so their separate parts don't add up to the whole. A resonance here is a frequency at which one scattering channel's phase shift rises through an odd multiple of π/2, where that channel scatters as strongly as it can. It may be sharp or very broad, and is counted only if the shift goes on by at least 0.1π before it falls back. The shifts are found with the crystal's spectrum smoothed over about 0.2% of its highest frequency, so a resonance that needs a sharper feature of that spectrum, such as a flat band's edge, isn't counted. In 200 tests on coarser grids of frequencies and wavevectors, 96% gave the same result within 3%. In the others the lowest resonance moved by up to 60%, or was found on only one grid.", "The pure crystal was relaxed in each method, at 0 K and with no thermal expansion. HSE06's was relaxed in r²SCAN with the hybrid's change in the forces and stress added, as found in a supercell of 72 atoms.", "Its harmonic force constants come from moving each atom by ±0.02 Å, in r²SCAN in a supercell of 192 atoms. HSE06's and PBEsol's are those, plus the method's own difference from r²SCAN in 72 atoms. Each supercell has one k-point, away from Γ, and a cutoff of 420 eV. The dipoles' long-range part has VASP's Born charges in PBEsol, and the electronic permittivity in r²SCAN from our DFT code. It's multiplied by 1.06 in HSE06 and 0.89 in PBEsol, as fitted to their distant force constants.", "Its third- and fourth-order constants were fitted to the forces in small, randomly shaken supercells, in r²SCAN and in PBEsol. HSE06 has no fit of its own. It takes r²SCAN's, with the third order multiplied by 1.00, the ratio of the two methods' cubic forces in one shaken supercell.", "The conductivity is the lattice's alone, with three-phonon, four-phonon and natural isotope scattering, and is a mean over directions unless one is named. Relaxation times were summed over a mesh of 7,225 wavevectors, except in the three lowest branches, which our own script summed over 6,000 distinct ones that crowd towards Γ. There the three- and four-phonon rates are interpolated, with the three-phonon ones near Γ calculated on meshes two and four times as fine. For longer waves than were calculated, both are taken to fall as the square of the frequency. What the full solution of the Boltzmann equation adds to the relaxation times' result was taken from a mesh of 1,053 wavevectors, and the tunnelling between branches was added."], "known_error": "This method missed our pass mark against measurements at 300 K. For 11 impurities that give few free carriers, r²SCAN's added thermal resistivity is typically off by a factor of 1.6, either way, where the mark was 1.5. The worst three are off by 2.5 to 3, and the conductivity itself typically by 22%. Of 21 pairs of their samples that differ clearly, 15 are in the right order. A twelfth impurity gave no result. No oxide is in that check. It's much worse for dopants that give free carriers. For five in Si, 3C-SiC and GaN, the measured added resistivity is typically four times r²SCAN's, and can be far more, probably because the carriers' own scattering is left out. So these values aren't those of a crystal with that many free carriers. The change in the force constants is cut off beyond the nearest atoms, in every method alike. Against r²SCAN's own forces for a frozen sound wave, on ten dopants, that put the bonds' part of the scattering off by about 10% in the middle of the acoustic band, and by a typical factor of 1.5 (2.7 at worst) at the lowest frequencies tested, either way. Against published calculations of 12 defects, r²SCAN's added resistivity is within 40% for nine. For three shallow dopants it's about two to four times smaller than theirs, which we haven't explained."}, "results": {"r²SCAN": {"mean_conductivity_at_300_K_without_free_carriers_W_per_m_K": {"pure": 47.4, "1e17 per cm³": 47.4, "1e18 per cm³": 46.9, "1e19 per cm³": 43.1, "1e20 per cm³": 27.6, "1e21 per cm³": 11.0}, "defects_per_cm3_that_lower_it_by": {"a tenth": 1.1e+19, "half": 1.6e+20}, "with_1e20_defects_per_cm3": {"fall_at_300_K_percent": 42, "added_thermal_resistivity_at_300_K_m_K_per_kW": 15, "conductivity_at_300_K_with_part_of_the_scattering_W_per_m_K": {"the change of mass alone": 40.1, "the change of the bonds alone": 26.8}, "other_conductivities_W_per_m_K": {"across c, at 300 K": {"pure": 41.5, "with_defects": 25.0}, "along c, at 300 K": {"pure": 59.2, "with_defects": 32.8}, "at 200 K": {"pure": 80.8, "with_defects": 38.4}, "at 400 K": {"pure": 33.2, "with_defects": 21.8}, "at 600 K": {"pure": 20.8, "with_defects": 15.5}, "with boundaries that limit free paths to 20 nm, at 300 K": {"pure": 12.1, "with_defects": 8.73}, "with boundaries that limit free paths to 100 nm, at 300 K": {"pure": 23.9, "with_defects": 14.0}, "with boundaries that limit free paths to 1000 nm, at 300 K": {"pure": 37.8, "with_defects": 20.5}}, "below_which_half_of_the_heat_is_carried_by_relaxation_times_at_300_K": {"frequency_THz": {"pure": 3.1}, "free_path_nm": {"pure": 80}}, "mean_scattering_rates_of_phonons_at_300_K_per_ns": {"1.5 THz": {"by_the_defects": 4.1, "by_their_mass_alone": 0.57, "by_their_bonds_alone": 4.1, "in_the_pure_crystal": 15}, "2 THz": {"by_the_defects": 15, "by_their_mass_alone": 1.8, "by_their_bonds_alone": 17, "in_the_pure_crystal": 26}, "3 THz": {"by_the_defects": 100, "by_their_mass_alone": 9.1, "by_their_bonds_alone": 120, "in_the_pure_crystal": 52}, "4 THz": {"by_the_defects": 120, "by_their_mass_alone": 29, "by_their_bonds_alone": 130, "in_the_pure_crystal": 90}, "6 THz": {"by_the_defects": 170, "by_their_mass_alone": 63, "by_their_bonds_alone": 170, "in_the_pure_crystal": 170}, "8 THz": {"by_the_defects": 130, "by_their_mass_alone": 38, "by_their_bonds_alone": 120, "in_the_pure_crystal": 230}}}, "lowest_resonance": {"frequency_THz": 3.0}, "the_guest's_neighbours": [{"to": "1 O", "distance_Å": 1.41, "stretching_constant_eV_per_Å2": 18.2}, {"to": "2 O", "distance_Å": 1.42, "stretching_constant_eV_per_Å2": 16.1}, {"to": "2 O", "distance_Å": 2.86, "stretching_constant_eV_per_Å2": -1.0}, {"to": "1 O", "distance_Å": 2.98, "stretching_constant_eV_per_Å2": -0.7}], "Sn's_neighbours_in_the_pure_crystal": [{"to": "6 O", "distance_Å": 2.07, "stretching_constant_eV_per_Å2": 7.8}], "principal_stiffnesses_against_moving_that_atom_alone_eV_per_Å2": {"B": [13.4, 38.6, 38.8], "Sn in the pure crystal": [20.3, 25.1, 33.6]}}, "HSE06": {"mean_conductivity_at_300_K_without_free_carriers_W_per_m_K": {"pure": 47.9, "1e17 per cm³": 47.9, "1e18 per cm³": 47.4, "1e19 per cm³": 43.5, "1e20 per cm³": 27.7, "1e21 per cm³": 10.9}, "defects_per_cm3_that_lower_it_by": {"a tenth": 1.1e+19, "half": 1.5e+20}, "with_1e20_defects_per_cm3": {"fall_at_300_K_percent": 42, "added_thermal_resistivity_at_300_K_m_K_per_kW": 15, "conductivity_at_300_K_with_part_of_the_scattering_W_per_m_K": {"the change of mass alone": 40.8, "the change of the bonds alone": 26.9}, "other_conductivities_W_per_m_K": {"across c, at 300 K": {"pure": 41.7, "with_defects": 25.0}, "along c, at 300 K": {"pure": 60.4, "with_defects": 33.0}, "at 200 K": {"pure": 82.1, "with_defects": 38.4}, "at 400 K": {"pure": 33.6, "with_defects": 21.9}, "at 600 K": {"pure": 21.0, "with_defects": 15.6}, "with boundaries that limit free paths to 20 nm, at 300 K": {"pure": 12.4, "with_defects": 8.9}, "with boundaries that limit free paths to 100 nm, at 300 K": {"pure": 24.1, "with_defects": 14.2}, "with boundaries that limit free paths to 1000 nm, at 300 K": {"pure": 38.1, "with_defects": 20.5}}, "below_which_half_of_the_heat_is_carried_by_relaxation_times_at_300_K": {"frequency_THz": {"pure": 3.1}, "free_path_nm": {"pure": 83}}, "mean_scattering_rates_of_phonons_at_300_K_per_ns": {"1.5 THz": {"by_the_defects": 4.4, "by_their_mass_alone": 0.56, "by_their_bonds_alone": 4.4, "in_the_pure_crystal": 14}, "2 THz": {"by_the_defects": 16, "by_their_mass_alone": 1.8, "by_their_bonds_alone": 18, "in_the_pure_crystal": 25}, "3 THz": {"by_the_defects": 110, "by_their_mass_alone": 9.1, "by_their_bonds_alone": 130, "in_the_pure_crystal": 51}, "4 THz": {"by_the_defects": 120, "by_their_mass_alone": 29, "by_their_bonds_alone": 120, "in_the_pure_crystal": 90}, "6 THz": {"by_the_defects": 170, "by_their_mass_alone": 63, "by_their_bonds_alone": 180, "in_the_pure_crystal": 170}, "8 THz": {"by_the_defects": 120, "by_their_mass_alone": 33, "by_their_bonds_alone": 120, "in_the_pure_crystal": 220}}}, "lowest_resonance": {"frequency_THz": 3.1}, "the_guest's_neighbours": [{"to": "1 O", "distance_Å": 1.4, "stretching_constant_eV_per_Å2": 18.6}, {"to": "2 O", "distance_Å": 1.41, "stretching_constant_eV_per_Å2": 17.1}, {"to": "2 O", "distance_Å": 2.89, "stretching_constant_eV_per_Å2": -1.1}, {"to": "1 O", "distance_Å": 2.99, "stretching_constant_eV_per_Å2": -0.8}], "Sn's_neighbours_in_the_pure_crystal": [{"to": "6 O", "distance_Å": 2.06, "stretching_constant_eV_per_Å2": 7.6}], "principal_stiffnesses_against_moving_that_atom_alone_eV_per_Å2": {"B": [13.8, 40.8, 41.1], "Sn in the pure crystal": [20.4, 24.5, 33.9]}}, "PBEsol": {"mean_conductivity_at_300_K_without_free_carriers_W_per_m_K": {"pure": 38.6, "1e17 per cm³": 38.6, "1e18 per cm³": 38.2, "1e19 per cm³": 35.4, "1e20 per cm³": 23.1, "1e21 per cm³": 9.4}, "defects_per_cm3_that_lower_it_by": {"a tenth": 1.2e+19, "half": 1.7e+20}, "with_1e20_defects_per_cm3": {"fall_at_300_K_percent": 40, "added_thermal_resistivity_at_300_K_m_K_per_kW": 17, "conductivity_at_300_K_with_part_of_the_scattering_W_per_m_K": {"the change of mass alone": 33.0, "the change of the bonds alone": 22.4}, "other_conductivities_W_per_m_K": {"across c, at 300 K": {"pure": 33.7, "with_defects": 20.9}, "along c, at 300 K": {"pure": 48.3, "with_defects": 27.3}, "at 200 K": {"pure": 65.4, "with_defects": 32.0}, "at 400 K": {"pure": 27.1, "with_defects": 18.2}, "at 600 K": {"pure": 16.9, "with_defects": 12.8}, "with boundaries that limit free paths to 20 nm, at 300 K": {"pure": 10.9, "with_defects": 7.89}, "with boundaries that limit free paths to 100 nm, at 300 K": {"pure": 20.7, "with_defects": 12.4}, "with boundaries that limit free paths to 1000 nm, at 300 K": {"pure": 31.4, "with_defects": 17.5}}, "below_which_half_of_the_heat_is_carried_by_relaxation_times_at_300_K": {"frequency_THz": {"pure": 3.0}, "free_path_nm": {"pure": 68}}, "mean_scattering_rates_of_phonons_at_300_K_per_ns": {"1.5 THz": {"by_the_defects": 5.2, "by_their_mass_alone": 0.67, "by_their_bonds_alone": 5.3, "in_the_pure_crystal": 19}, "2 THz": {"by_the_defects": 20, "by_their_mass_alone": 2.2, "by_their_bonds_alone": 23, "in_the_pure_crystal": 33}, "3 THz": {"by_the_defects": 100, "by_their_mass_alone": 12, "by_their_bonds_alone": 120, "in_the_pure_crystal": 65}, "4 THz": {"by_the_defects": 150, "by_their_mass_alone": 37, "by_their_bonds_alone": 150, "in_the_pure_crystal": 110}, "6 THz": {"by_the_defects": 140, "by_their_mass_alone": 53, "by_their_bonds_alone": 150, "in_the_pure_crystal": 170}, "8 THz": {"by_the_defects": 150, "by_their_mass_alone": 59, "by_their_bonds_alone": 140, "in_the_pure_crystal": 310}}}, "lowest_resonance": {"frequency_THz": 2.7}, "the_guest's_neighbours": [{"to": "1 O", "distance_Å": 1.41, "stretching_constant_eV_per_Å2": 18.0}, {"to": "2 O", "distance_Å": 1.42, "stretching_constant_eV_per_Å2": 16.3}, {"to": "2 O", "distance_Å": 2.87, "stretching_constant_eV_per_Å2": -0.9}, {"to": "1 O", "distance_Å": 2.98, "stretching_constant_eV_per_Å2": -0.7}], "Sn's_neighbours_in_the_pure_crystal": [{"to": "6 O", "distance_Å": 2.07, "stretching_constant_eV_per_Å2": 7.3}], "principal_stiffnesses_against_moving_that_atom_alone_eV_per_Å2": {"B": [11.5, 38.0, 38.2], "Sn in the pure crystal": [18.6, 22.7, 31.2]}}}, "agreement": "At 300 K, 1e20 of these defects per cm³ lower the mean conductivity by 42% in r²SCAN, 42% in HSE06 and 40% in PBEsol. So the methods agree closely on the added resistivity, whose largest value is 1.16 times the smallest. Beside that of the Sn that it replaces, the guest's mean stiffness is 15% higher in r²SCAN, 21% higher in HSE06 and 21% higher in PBEsol. In every method the change of the bonds alone scatters more than that of mass. The lowest resonance is at 3.0 THz in r²SCAN, 3.1 THz in HSE06 and 2.7 THz in PBEsol.", "structure": {"host": {"cell_in_Å": {"r²SCAN": {"a": 4.765, "c": 3.207}, "HSE06": {"a": 4.756, "c": 3.194}, "PBEsol": {"a": 4.772, "c": 3.216}}, "sites_in_r²SCAN": [["Sn", "2a", 0.0, 0.0, 0.0], ["O", "4f", 0.3058, 0.3058, 0.0]], "starting_structure": "a measured one from the Crystallography Open Database"}, "the_guest's_place_in_r²SCAN_as_fractions_of_the_cell": [0.977, 0.239, 0.0], "nearby_atoms_in_r²SCAN_in_Å_from_the_guest_with_x_along_a_and_y_in_the_plane_of_a_and_b": [["B", 0.0, 0.0, 0.0], ["O", 1.35, 0.38, 0.0], ["O", -0.65, -0.05, 1.26], ["O", -0.65, -0.05, -1.26], ["O", -1.4, 2.29, 0.0], ["O", 1.12, -2.06, 1.64], ["O", 1.12, -2.06, -1.64], ["O", -1.41, -2.62, 0.0], ["Sn", -2.28, 1.28, 1.58], ["Sn", -2.28, 1.28, -1.58], ["Sn", 2.46, 1.24, 1.62], ["Sn", 2.46, 1.24, -1.62], ["O", -3.23, 0.36, 0.0], ["Sn", 0.17, -1.19, 3.09], ["Sn", 0.17, -1.19, -3.09], ["O", 1.03, 2.73, 1.59], ["O", 1.03, 2.73, -1.59]]}, "notes": {"on all the methods": ["These values are for this defect alone, spread at random, with no clusters or precipitates. The higher concentrations may be far more than the crystal can dissolve.", "A charged defect comes with free carriers or with other defects that balance its charge, and their own scattering is left out, as is any heat that carriers conduct. For a shallow dopant, the free carriers can scatter more than the dopant does.", "The charge's pull on the ions is included only within the supercell. In 16 tests in r²SCAN, carrying it on to 11 Å by Coulomb's law typically raised the added resistivity by about 10% (from −4 to +21%), so it's probably a little low here, unless other charges screen that pull. The rates at the lowest frequencies typically rose by half, and at most nearly threefold, while some others fell. In 56 more tests it moved the lowest resonance by over 10% in about a tenth, and at most by a factor of two.", "In r²SCAN the guest has moved 1.1 Å off the site of the Sn that it replaces, so it isn't a plain substitution, and is more like an interstitial beside a vacancy.", "Spin–orbit coupling is left out.", "In r²SCAN, the added resistivity at 1e20 per cm³ changes by 2.2% without the finest mesh of wavevectors, by relaxation times, and by 0.41% if the second neighbours' own force constants come from the strain alone.", "The pure crystal's own force constants and scattering rates were calculated once beforehand, in 563 core-hours, which the runs below leave out.", "VASP prints its BRMIX warning once in a charged cell's first, rough run, since that starts from neutral atoms' density. That one is harmless."]}, "run_times": ["r²SCAN relaxation in VASP (72 atoms): 969 s on 16 vCPUs (AMD EPYC).", "r²SCAN force constants in VASP, 3 runs (72 atoms): 1,216 to 1,793 s each on 16 vCPUs (AMD EPYC).", "the change in the force constants, and the supercell's stability, 4 runs: 1 to 2 s each on 4 vCPUs (AMD EPYC, Intel Xeon).", "r²SCAN relaxation in VASP, 2 runs (192 atoms): 666 to 1,835 s each on 32 vCPUs (Intel Xeon).", "r²SCAN force constants in VASP, 7 runs (192 atoms): 2,322 to 3,862 s each on 32 vCPUs (AMD EPYC, Intel Xeon).", "the T-matrix, and the Boltzmann equation in phono3py, 3 runs: 231 to 248 s each on 16 vCPUs (Intel Xeon).", "the scattering's phase shifts, for any resonances, 3 runs: 75 to 94 s each on 16 vCPUs (AMD EPYC).", "HSE06 relaxation in VASP (72 atoms): 959 s on 32 vCPUs (Intel Xeon).", "HSE06 force constants in VASP, 7 runs (72 atoms): 1,276 to 1,968 s each on 32 vCPUs (AMD EPYC, Intel Xeon).", "PBEsol relaxation in VASP (72 atoms): 219 s on 16 vCPUs (Intel Xeon).", "PBEsol force constants in VASP (72 atoms): 1,440 s on 16 vCPUs (AMD EPYC)."]}